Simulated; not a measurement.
{"formula": "YMn2GeSi", "space_group": "I4mm", "property": "magnetic ground state among collinear orders", "method": {"name": "r²SCAN", "program": "dft", "known_error": "On metals of V to Ni other than oxides and halides in our tests, it told rightly whether a magnet has a net moment or is an antiferromagnet in 82 of 96, made strong magnets' net moments 14% too large on average, and gave moments to 13 of 22 that have no magnetic order. Its competing phases and elements may have used any of our builds. Put on one zero, their energies agreed within 0.13 meV per atom in nine of ten, but about one magnetic run in fifty ended in another state."}, "notes": ["The moments are spins alone, and a site's is that within a sphere whose radius is about 0.4 of its atom's shortest bond.", "Plain r²SCAN's moments in the antiferromagnetic metals that we tested were about right where the measured ones are large, but 1 to 2 μB too high where those are about 2 μB or less. Plain r²SCAN also gives moments, small or large, to many metals that have no magnetic order.", "r²SCAN's large moments on Mn made several metals' volumes over 5% too large in our tests."], "caution": "Some of these results are doubtful; see the notes after them.", "values": {"magnetic_order": "antiferromagnetic", "kind_of_order_is_decided_in_this_method": true, "net_moment_μB_per_formula_unit": 0.0, "site_moments_μB": {"Mn": [3.36, -3.36]}, "list_of_orders": [{"order": "the ground state's order (spins opposed in all of the Mn–Mn pairs at 2.87 Å and all at 5.30 Å)", "energy_meV_per_magnetic_atom": -49}, {"order": "spins opposed in all of the Mn–Mn pairs at 2.87 Å and none at 5.30 Å", "energy_meV_per_magnetic_atom": -11.6}, {"order": "parallel spins", "energy_meV_per_magnetic_atom": 0}, {"order": "spins opposed in none of the Mn–Mn pairs at 2.87 Å and all at 5.30 Å", "energy_meV_per_magnetic_atom": 14.3}]}, "structure": {"cell": {"a": 4.053, "c": 10.594}, "sites": [["Y", "2a", 0, 0, 0], ["Mn", "4b", 0, 0.5, 0.245], ["Ge", "2a", 0, 0, 0.3844], ["Si", "2a", 0, 0, 0.6152]], "relaxed_in": "r²SCAN", "starting_structure": "a calculated one from the Materials Project"}, "ground_state": {"method": "r²SCAN", "program": "dft", "energy_above_hull_meV_per_atom": 4}, "notes_on_the_results": {"notes": ["By their coarse meshes of k-points, the list's energies can be several meV off.", "Spins are opposed in all of the Mn–Mn pairs at 2.87 Å and in none at 4.05 Å. The spins form alternating (101) layers, 1.9 Å apart.", "This is the lowest state found from 20 collinear starts. The list's distances and energies, per Mn, are from rougher runs with fewer k-points, on one structure close to the final one. With the two compared states relaxed and with the full k-points, this state lies 44 meV per Mn below parallel spins. The list leaves out further states, from +54 up."]}}